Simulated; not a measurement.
{"formula": "MgSiS3", "space_group": "P2_1/m", "property": "refractive index and optical absorption", "method": {"name": "r²SCAN+rVV10 by independent particles, moved to HSE06's gap, without excitons, local fields, phonons or spin–orbit coupling", "program": "dft", "known_error": "In our tests on 54 crystals with direct gaps over 1.2 eV, it missed the refractive index measured below the gap by 3% on average, while Abbe numbers were about a quarter too high, and absorption near the edge was often only half the measured."}, "notes": ["Local fields would lower the index and the absorption most for light polarised perpendicular to its layers. In our tests on four layered semiconductors, that index less the one within the layers was 0.2 to 0.6 too high, so a large birefringence may be half the real one, and a small one many times too small or of the wrong sign.", "The onsets share the error of HSE06's gap. In our tests on 150 semiconductors to which it gave 1 to 4 eV, HSE06 missed the measured gap by 0.3 eV on average, and was up to about 1 eV too narrow in ionic ones.", "Coordinates of k are in the reciprocal axes of the conventional cell.", "The remaining notes are on the crystal's structure and ground state.", "The gap in r²SCAN+rVV10 is typically 20 to 30% too narrow, by our tests."], "values": {"refractive_index_at_long_wavelengths": 2.18, "electronic_permittivity": 4.75, "refractive_index_at_589_nm": 2.25, "refractive_index_at_589_nm_by_polarisation": {"at 28° from c": 2.19, "along b": 2.25, "at 21° from a": 2.32}, "birefringence_at_long_wavelengths": 0.117, "birefringence_at_589_nm": 0.135, "abbe_number": 22, "onset_of_direct_absorption_at_1_per_μm_eV": 3.31, "onset_above_band_gap_eV": 0.31, "onset_of_direct_absorption_at_10_per_μm_eV": 4.78, "direct_absorption_at_589_nm_per_μm": 0, "efficiency_of_an_ideal_solar_cell_0.5_μm_thick_by_direct_absorption_percent": 1.7}, "structure": {"cell": {"a": 5.985, "b": 3.513, "c": 10.283, "beta": 96.76}, "sites": [["Mg", "2e", 0.0999, 0.25, 0.1653], ["Si", "2e", 0.3228, 0.25, 0.7377], ["S", "2e", 0.1961, 0.25, 0.9208], ["S", "2e", 0.6623, 0.25, 0.7193], ["S", "2e", 0.8382, 0.25, 0.3661]], "relaxed_in": "r²SCAN+rVV10", "starting_structure": "a calculated one from the Alexandria database"}, "ground_state": {"method": "r²SCAN+rVV10", "program": "dft", "energy_above_hull_meV_per_atom": 106, "magnetic_order": "none"}, "notes_on_the_results": {"notes": ["Every transition is moved up by 0.61 eV, which makes the least direct gap 3.06 eV, as in HSE06. The band gap in HSE06 is 3.01 eV, and without phonons nothing is absorbed between the two.", "The transition across r²SCAN+rVV10's least direct gap, at a point near k = (0.16, 0, 0.25), is forbidden or nearly so: its Kane energy 2|p|²/m is under 0.01 eV. The first transition at that point whose mean Kane energy is 1 eV or more lies 3.04 eV higher.", "Some polarisation reaches 1 per μm at 3.23 eV, and each has done so by 3.91 eV. But they don't all reach it at once until 4.33 eV.", "Up to 10 eV, the mean ε₂, smoothed by 0.1 eV, has peaks of 9.4 at 6.5 eV and 9.1 at 8.4 eV.", "Sunlight (AM1.5G) offers 1.8 mA/cm² above the band gap of 3.01 eV, of which a film 500 nm thick on a mirror, with no reflection at its front, absorbs 0.7 by direct transitions. With only the radiative loss of a perfect absorber with that gap, a film's efficiency would be 1.7%."]}, "run_times": {"this_property": ["HSE06 single point with band energies (10 atoms, 48 k-points, bands at 1 k-point): 13 s on 16 vCPUs (AMD EPYC).", "r²SCAN+rVV10 single point with independent-particle optics (10 atoms, 80 k-points, 73 bands, k·p interpolation between the k-points): 33 s on 4 vCPUs (AMD EPYC).", "r²SCAN+rVV10 single point with independent-particle optics (10 atoms, 80 k-points, 1 k-point for the optics, 17 empty bands): 18 s on 4 vCPUs (AMD EPYC).", "Together these used 6.9 vCPU-minutes."]}}